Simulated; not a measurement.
{"material": "amorphous Hf₆₄Si₂₀Zr₁₆ oxynitride with 12% N", "nominal_atomic_percent": {"Hf": 22.17, "N": 7.84, "O": 57.52, "Si": 6.93, "Zr": 5.54}, "how_its_cells_were_made": "The learned potential PET-MAD-S 1.6 cooled 6 melts of about 102 atoms (starting temperature 4300 to 4500 K) at 94 to 99 K/ps, with its pressure corrected to DFT's, to 45% of their starting temperature, and then to 300 K in a few ps. VASP, in r²SCAN+rVV10 without spin, then relaxed each glass's atoms and volume at 0 K. Springs kept the hot anions from pairing. So fast a quench leaves more disorder than a real glass has, and the composition may really crystallise or unmix.", "cells": 6, "density": {"method": "The volume that VASP's r²SCAN+rVV10 gave after the learned potential's quench.", "known_error": "It was 4% from the measured density (root mean square) in 45 oxide glasses and dense films.", "g_per_cm3": 7.58}, "thermal_conductivity": {"method": "Calculated by the harmonic theory of Allen and Feldman, in r²SCAN+rVV10 without spin, by our plane-wave PAW DFT code. That relaxed each cell's atoms again at its volume, to 0.003 eV/Å, and found its force constants by perturbation theory, at 500 eV and Γ. They were interpolated to 4×4×4 wavevectors, with the long-ranged forces of the Born charges. A mode's diffusivity sums its couplings to the others by the heat flux, and we gave that sum's delta function a Gaussian's standard deviation of 1.2 meV, which is four spacings of the lower half of the modes. The modes have Bose–Einstein statistics, and the structure is frozen at every temperature. Anharmonicity, the long free paths of sound waves, any electrons' heat and a film's interfaces are left out.", "known_error": "It usually reads low, and it failed its check on films. For about 55 bulk oxide glasses at room temperature, it gave a median 0.8 of the measured value, and 0.65 to 1.1 for eight in ten. About a quarter of those were measured as diffusivities, which we multiplied by our own heat capacities. For 19 oxide and nitride films the median was 0.8 too, but that range was 0.5 to 1.6, and it predicted the changes between one laboratory's films no better than assuming none. In–Zn and In–Ga–Zn oxides read 0.45 to 0.75, and no oxide of Hf or Zr could be checked. Other temperatures are nearly unchecked, and the cold values can be much lower still, as Si₃N₄'s was at 100 K.", "numerical_tests": "In tests on three to fourteen oxide cells each, other k-points, a higher cutoff or HSE06 moved the value at 300 K by under 2%. Twice the atoms moved Al₂O₃'s by 2%, and SiO₂'s by −1 ± 8%. VASP's force constants, with our own sum, agreed within 3% in two cells.", "cautions": ["Some of these results are doubtful; see the notes after them."], "at_300_k_w_per_m_k": 0.757, "its_standard_error_over_the_cells": 0.01, "by_cell_at_300_k_w_per_m_k": {"1": 0.759, "2": 0.714, "3": 0.73, "4": 0.788, "5": 0.771, "6": 0.778}, "thermal_diffusivity_at_300_k_mm2_per_s": 0.315, "by_temperature_w_per_m_k": {"100 K": 0.371, "150 K": 0.512, "200 K": 0.619, "250 K": 0.699, "300 K": 0.757, "400 K": 0.831, "500 K": 0.874, "600 K": 0.9}, "notes_on_the_results": {"cautions": ["In cell 5, some interpolated modes away from Γ are imaginary, and are left out."]}}, "minimum_thermal_conductivity": {"method": "Cahill and Pohl's formula, for comparison, with the speeds of sound from Voigt's averages of VASP's r²SCAN+rVV10 elastic constants. For those a learned potential proposed how the ions follow a strain.", "known_error": "For about 75 oxides and nitrides, the value at 300 K was a median 1.0 times the measured one, and 0.7 to 1.6 for eight in ten. Such cells' Young's moduli average about a fifth under the measured ones, so the speeds are probably a tenth low.", "longitudinal_and_transverse_speeds_km_per_s": [4.84, 2.57], "at_300_k_w_per_m_k": 0.93, "at_high_temperature_w_per_m_k": 1.0}, "thermodynamics": {"method": "Our harmonic sums over the same r²SCAN+rVV10 modes of our DFT code, at constant volume.", "known_error": "They weren't checked against measurements. They leave out anharmonicity, expansion, the glass transition and the configurational entropy.", "heat_capacity_j_per_g_k": {"100 K": 0.129, "150 K": 0.194, "200 K": 0.246, "250 K": 0.286, "300 K": 0.316, "400 K": 0.357, "500 K": 0.381, "600 K": 0.397}, "vibrational_entropy_at_300_k_j_per_k_and_mole_of_atoms": 18.8, "zero_point_energy_mev_per_atom": 75.2}, "vibrations": {"method": "Our sums over the same harmonic r²SCAN+rVV10 modes and Allen–Feldman diffusivities of our DFT code, with the cells pooled. A participation ratio is 1 where all atoms share a mode's energy equally.", "known_error": "They weren't checked against measurements. In four cells of various glasses, VASP's wavenumbers agreed within about 5 cm⁻¹ (root mean square). So small a cell describes the lowest band poorly, and overstates a localised mode's participation ratio.", "columns": ["per cent of the modes", "their mean diffusivity in mm²/s", "per cent of the conductivity at 300 K", "their mean participation ratio at Γ", "per cent of the infrared intensity at Γ, by the Born charges of every cell"], "by_wavenumber_per_cm": {"0 to 100": [8.9, 0.533, 20.6, 0.21, 0.8], "100 to 200": [17.5, 0.357, 26.2, 0.28, 3.9], "200 to 300": [14.9, 0.259, 15.1, 0.34, 11.7], "300 to 400": [12.8, 0.265, 11.8, 0.33, 19.1], "400 to 500": [13.3, 0.281, 11.3, 0.32, 20.2], "500 to 600": [11.3, 0.267, 7.7, 0.29, 14.9], "600 to 700": [7.2, 0.297, 4.5, 0.26, 8.5], "700 to 800": [5.1, 0.199, 1.7, 0.17, 5.0], "800 to 900": [4.0, 0.106, 0.6, 0.08, 4.9], "900 to 1000": [3.0, 0.115, 0.3, 0.07, 5.9], "1000 to 1100": [1.9, 0.119, 0.2, 0.05, 4.7], "1100 to 1200": [0.1, 0.039, 0.0, 0.03, 0.4]}}, "dielectric_response": {"method": "Perturbation theory in r²SCAN+rVV10 by our DFT code, on a shifted 2×2×2 mesh, with the ions' part from the harmonic modes at Γ. One soft mode can dominate that part in a cell, so these are medians over every cell.", "known_error": "These weren't themselves checked against measurements. In 356 oxide cells both constants were a median 2% above those of a method in VASP, whose static constant erred by about 25% against measured oxides. That one was 1.6 to 1.8 times too high for five of nine films with much La or Zr, and only 0.4 to 0.6 of the four highest measured constants, those of Nb₂O₅, SrTa₂O₆, LaLuO₃ and a bismuth borate.", "electronic_dielectric_constant": 4.33, "static_dielectric_constant": 17.8, "mean_born_charges_e": {"Hf": 4.88, "N": -2.92, "O": -2.39, "Si": 3.58, "Zr": 4.92}}, "run_times": ["r²SCAN+rVV10 relaxation, perturbation theory with a field and Allen–Feldman sums in our DFT code, 6 runs (101 to 104 atoms): 538 to 850 s each on 16 vCPUs (AMD EPYC)."]}